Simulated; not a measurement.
{"formula": "Y2MgZr3N6", "space_group": "C2/m", "property": "relaxed structure and formation energy", "method": {"name": "r²SCAN", "program": "dft", "known_error": "On compounds other than oxides and halides in our tests, it missed measured formation enthalpies by 0.06 eV per atom and volumes by 1.6% on average. Its competing phases and elements may have used any of our builds. Put on one zero, their energies agreed within 0.13 meV per atom in nine of ten, but about one magnetic run in fifty ended in another state."}, "notes": ["A learned potential took the relaxation's first steps, and DFT finished it. No distortion of lower symmetry was looked for, except any that an order of spins or orbitals brings, so the crystal may be unstable against one.", "The hull is built from a list of measured and predicted phases of these elements, in the same method. Most of those were relaxed by a learned potential and then loosely by DFT, which in a few left the potential's cell as it was.", "In our tests the cohesive energies of 22 transition metals missed by 0.4 eV per atom on average, and a compound carries its elements' errors in proportion.", "The states at the Fermi level are averaged over about 0.1 eV.", "A label such as Zr1 counts that element's sites, in the structure's order.", "The formation energy is relative to hcp Y (ferromagnetic in r²SCAN, unlike the real metal; the moments lower that metal by about 40 meV per Y atom), hcp Mg, ω-Zr (lower in r²SCAN than its usual form) and N₂ molecules.", "Our list of phases has no other structure of this formula, so none was compared."], "values": {"formation_energy_eV_per_atom": -1.831, "energy_above_hull_meV_per_atom": 33, "cohesive_energy_eV_per_atom": 6.48, "band_gap_eV": 0.0, "states_at_fermi_level_per_eV_per_atom": 0.2, "unenhanced_sommerfeld_coefficient_mJ_per_K2_per_mol_of_atoms": 0.47, "density_g_per_cm3": 6.11, "volume_Å3_per_atom": 12.67, "magnetic_order": "none", "dimensions_of_bonding": 3, "is_polar": false, "nearest_neighbours_Å": {"Zr–N": 2.21, "Mg–N": 2.34, "Y–N": 2.36}, "neighbours": {"Y": "6 N at 2.36 to 2.44 Å, 2 Mg at 3.24 Å, 6 Zr at 3.27 to 3.36 Å and 4 Y (2 at 3.29 and 2 at 3.36 Å) [YN₆ octahedron, angles 86 to 93°]", "Mg": "6 N (2 at 2.34 and 4 at 2.36 Å) [MgN₆ octahedron, angles 86 to 94°]", "Zr1 and Zr2": "6 N at 2.21 to 2.38 Å, 6 Zr at 3.25 to 3.35 Å, 4 Y at 3.27 to 3.36 Å and 2 Mg at 3.26 to 3.31 Å [ZrN₆ octahedron, angles 87 to 93°]", "N1": "3 Zr (1 at 2.26 and 2 at 2.28 Å) and 3 Y (2 at 2.41 and 1 at 2.44 Å)", "N2": "3 Zr (2 at 2.26 and 1 at 2.38 Å), 1 Mg at 2.34 Å and 2 Y at 2.38 Å", "N3": "3 Zr (1 at 2.21 and 2 at 2.30 Å), 1 Y at 2.36 Å and 2 Mg at 2.36 Å"}, "shortest_distances_of_other_pairs_Å": {"Mg–Mg": 3.29}, "lowest_mixture_of_other_formulas": [{"formula": "MgZr3N4", "space_group": "Pm-3m", "share_of_atoms": 0.533, "formation_energy_eV_per_atom": -1.813, "structure_is_from": "our own calculations"}, {"formula": "Y5ZrN6", "space_group": "C2/m", "share_of_atoms": 0.4, "formation_energy_eV_per_atom": -1.976, "structure_is_from": "Alexandria"}, {"formula": "MgZrN2", "space_group": "I4_1/amd", "share_of_atoms": 0.067, "formation_energy_eV_per_atom": -1.609, "structure_is_from": "the Materials Project"}], "energy_above_that_mixture_meV_per_atom": 33}, "structure": {"cell": {"a": 14.396, "b": 3.287, "c": 6.621, "beta": 103.89}, "sites": [["Y", "4i", 0.3359, 0, 0.6723], ["Mg", "2a", 0, 0, 0], ["Zr", "2c", 0, 0, 0.5], ["Zr", "4i", 0.3371, 0, 0.1665], ["N", "4i", 0.1617, 0, 0.5935], ["N", "4i", 0.1671, 0, 0.0693], ["N", "4i", 0.4954, 0, 0.254]], "relaxed_in": "r²SCAN", "before_relaxation": {"source": "a calculated one from the Alexandria database", "space_group": "C2/m", "cell": {"a": 14.499, "b": 3.308, "c": 6.657, "beta": 103.95}, "sites": [["Y", "4i", 0.336, 0, 0.6725], ["Mg", "2a", 0, 0, 0], ["Zr", "2c", 0, 0, 0.5], ["Zr", "4i", 0.3368, 0, 0.1664], ["N", "4i", 0.1619, 0, 0.5926], ["N", "4i", 0.1671, 0, 0.07], ["N", "4i", 0.4956, 0, 0.2535]]}}, "notes_on_the_results": {"notes": ["Through its 6 N, Y shares edges with 4 Y, 2 Mg and 6 Zr, and corners with 6 Zr. Through its 6 N, Mg shares edges with 4 Y, 2 Mg and 6 Zr, and corners with 6 Zr. Through its 6 N, Zr1 shares edges with 4 Y, 2 Mg and 6 Zr, and corners with 2 Y and 4 Mg. Through its 6 N, Zr2 shares edges with 4 Y, 2 Mg and 6 Zr, and corners with 5 Y and 1 Mg.", "No lower state came from starting with parallel spins."]}, "run_times": {"relaxation_and_ground_state": ["The learned potential PET-MAD, first guess at the structure, which DFT may not use (12 atoms): 13 s on 4 vCPUs (AMD EPYC).", "r²SCAN single point, 2 runs (12 atoms): 15 s (80 k-points, spin-polarised) and 19 s (240 k-points, light settings) on 4 vCPUs (AMD EPYC).", "r²SCAN single point, 3 runs (12 atoms): from 6 s (600 k-points) to 9 s (240 k-points, spin-polarised, light settings) on 16 vCPUs (AMD EPYC), summing to 23 s.", "r²SCAN relaxation, 2 runs (12 atoms): 11 s (600 k-points, 4 steps) and 13 s (288 k-points, 5 steps) on 16 vCPUs (AMD EPYC).", "r²SCAN single point with band energies (12 atoms, 288 k-points, bands at 404 k-points): 14 s on 16 vCPUs (AMD EPYC).", "Together these used 19 vCPU-minutes."]}}